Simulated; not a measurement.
{"formula": "Ni3Cr2Ti(PO4)6", "space_group": "R3", "property": "magnetic moments under pressure", "method": {"name": "r²SCAN+U (U = 2.4 eV on Ni, 1 eV on Cr and 1.4 eV on Ti), from cells of slightly less and more volume with the shape and atoms relaxed, at 0 K", "program": "dft", "known_error": "In our tests of r²SCAN on three strongly magnetic metals, the net moment's fall with pressure was within 12% of the measured one in two of them, but three times too small in YFe₂, and in 29 crystals whose d ln m/d ln V was 1 or more, another meta-GGA found no magnetic order in half, and typically differed by a factor of two in the rest."}, "notes": ["The remaining notes are on the crystal's structure and ground state.", "r²SCAN+U can choose the wrong magnetic order, or give one to a crystal that really has none."], "caution": "Some of these results are doubtful; see the notes after them.", "values": {"log_moment_slope_with_log_volume": 0.58, "hydrostatic_bulk_modulus_GPa": 140}, "structure": {"cell": {"a": 8.531, "c": 19.931}, "sites": [["Ni", "3a", 0, 0, 0], ["Ni", "3a", 0, 0, 0.2168], ["Ni", "3a", 0, 0, 0.501], ["Cr", "3a", 0, 0, 0.36], ["Cr", "3a", 0, 0, 0.8578], ["Ti", "3a", 0, 0, 0.7112], ["P", "9b", 0.0006, 0.7019, 0.1078], ["P", "9b", 0.0345, 0.3652, 0.2728], ["O", "9b", 0.0094, 0.8365, 0.7852], ["O", "9b", 0.0023, 0.1753, 0.2909], ["O", "9b", 0.0073, 0.8008, 0.1715], ["O", "9b", 0.0176, 0.1991, 0.6673], ["O", "9b", 0.1516, 0.4467, 0.2117], ["O", "9b", 0.1401, 0.6807, 0.7127], ["O", "9b", 0.1608, 0.6668, 0.0959], ["O", "9b", 0.1686, 0.4838, 0.5929]], "relaxed_in": "r²SCAN+U (U = 2.4 eV on Ni, 1 eV on Cr and 1.4 eV on Ti)", "starting_structure": "a calculated one from the Materials Project"}, "ground_state": {"method": "r²SCAN+U", "program": "dft", "energy_above_hull_meV_per_atom": 120, "magnetic_order": "ferrimagnetic", "kind_of_order_is_decided_in_this_method": false}, "notes_on_the_results": {"notes": ["With 2% less and more volume (steps of 0.02 in ln V), and the shape and atoms relaxed, in the same magnetic order, the pressure changes by +2.93 and −2.67 GPa, which is a bulk modulus of 140 GPa. Each 1% of volume changes a by 0.29% and c by 0.42%.", "The integral of the spin density's size, which is 0.38 μB per atom, changes by −1.18% when squeezed and by +1.14% when stretched, so d ln m/d ln V is 0.58. The net moment doesn't change.", "Its elastic constants didn't settle whether the structure is mechanically stable, and these results are for it with its symmetry kept.", "The remaining notes are on the crystal's structure and ground state.", "The magnetic order is undecided, since the lowest states are too close to rank with confidence.", "The ground state's Fermi level lies about 0.2 eV below a gap of about 2.2 eV, with 2 holes between them for every 36 atoms.", "The crystal comes out as a metal with its U, which suits insulators: a U favours moments, and an order of charges or orbitals that would open a gap can be missed."]}, "run_times": {"this_property": ["r²SCAN+U relaxation in a fixed cell, 5 runs (36 atoms, 6×6×6 k-mesh, spin-polarised): from 4.6 min (6 steps) to 11 min (7 steps) on 16 vCPUs (Intel Xeon), summing to 40 min."]}}